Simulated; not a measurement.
{"formula": "Ni3InSn5", "space_group": "C2/m", "property": "orbital make-up of the electronic states", "method": {"name": "r²SCAN, with Löwdin's projections of the states", "program": "our DFT code", "known_error": "In our tests on 61 crystals, our DFT code and VASP agreed within 0.05 eV on a centre and 1 point on a share nine times in ten, but another choice of orbitals often changes a share by 10 to 60% of itself, and typically moves a centre by 0.1 eV, or by 0.3 for an early metal's d and 0.7 for a metal's p."}, "notes": ["Our DFT code projects the states on free atoms' orbitals, made orthogonal by Löwdin's method, and our own script averages over energy, so counts and shares are approximate.", "A shell's centre is the mean energy of the middle 80% of its filled states, over all its element's atoms, and its marks are the means around their 10% and 90% points. Its count includes its share of the bonds, so a formally empty shell has one too.", "Energies are from the Fermi level, and states are counted down to −12 eV, or −17 for In 5s, In 5p, Sn 5s and Sn 5p. A shell may have gaps between its marks, so its centre is a mean and needn't be a level. Weight in a distant band can pull a mark far out, and the centre too.", "Densities of states are of both spins, and are converged to about 5%, except beside narrow peaks and in dips. Those at the Fermi level are averaged over about 0.1 eV, so beside a steep edge they take in its tail.", "The rest of the states lies in shells that aren't named, such as most elements' outer s, or in no orbital, as between the atoms. Most metals' empty p shells aren't projected on, so their neighbours' counts and shares take in part of that weight.", "These states are calculated without spin–orbit coupling, which would split In 5p and Sn 5p.", "The remaining notes are on the crystal's structure and ground state.", "r²SCAN puts grey tin, the reference for Sn, about 0.1 eV per atom too far below white tin, the metal (against the real difference in Mehl et al., arXiv:2010.07168). So a metal's formation energy can be about 0.1 eV too high for each Sn atom, as our fit to measured intermetallics also finds, with a wide scatter. That changes its energy above the hull only where elemental Sn is a competing phase."], "structure": {"cell": {"a": 11.183, "b": 8.53, "c": 9.323, "beta": 118.06}, "sites": [["Ni", "2a", 0, 0, 0], ["Ni", "2c", 0, 0, 0.5], ["Ni", "4i", 0.3314, 0, 0.8316], ["Ni", "4i", 0.337, 0, 0.3301], ["In", "4i", 0.0992, 0, 0.3092], ["Sn", "4g", 0, 0.2901, 0], ["Sn", "4i", 0.2338, 0, 0.0239], ["Sn", "4i", 0.4251, 0, 0.6359], ["Sn", "8j", 0.1625, 0.2102, 0.6639]], "relaxed_in": "r²SCAN", "starting_structure": "a calculated one from the Alexandria database"}, "values": {"filled_shells": {"Ni 3d": {"electrons_per_atom": 8.9, "centre_eV": -2.48, "lower_mark_eV": -3.6, "upper_mark_eV": -1.5}, "In 5s": {"electrons_per_atom": 1.4, "centre_eV": -5.21, "lower_mark_eV": -8.0, "upper_mark_eV": -2.0}, "In 5p": {"electrons_per_atom": 1.9, "centre_eV": -3.49, "lower_mark_eV": -8.9, "upper_mark_eV": -0.7}, "Sn 5s": {"electrons_per_atom": 1.6, "centre_eV": -7.33, "lower_mark_eV": -9.8, "upper_mark_eV": -3.2}, "Sn 5p": {"electrons_per_atom": 2.5, "centre_eV": -3.21, "lower_mark_eV": -7.5, "upper_mark_eV": -0.9}}, "states_at_the_fermi_level_per_eV_per_atom": 0.28, "mean_states_per_eV_per_atom_in_ranges_from_the_fermi_level": {"−1.5 to 0 eV": 0.42, "−0.3 to 0 eV": 0.28, "0 to 0.3 eV": 0.33, "0 to 1.5 eV": 0.45}, "shares_at_the_fermi_level_percent": {"Sn 5p": 47, "Ni 3d": 29, "Sn 5s": 11, "In 5p": 7, "In 5s": 2, "the rest": 4}, "states_at_the_fermi_level_per_eV_per_atom_of_its_element": {"Ni 3d": 0.24, "In 5s": 0.059, "In 5p": 0.19, "Sn 5s": 0.057, "Sn 5p": 0.24}}, "ground_state": {"method": "r²SCAN", "program": "our DFT code", "energy_above_hull_meV_per_atom": 82, "magnetic_order": "none"}, "notes_on_the_results": {"notes": ["Within 1.5 eV of the Fermi level the density of states, per eV and atom and averaged over about 0.1 eV, is highest (0.72) at the lower end of that range. Within 1.5 eV of the Fermi level it is lowest (0.28) at −0.15 eV."]}, "run_times": {"this_property": ["Our DFT code, r²SCAN single point with density of states (18 atoms, 180 k-points, 800-point k-mesh for the density of states): 3.1 min on 16 vCPUs (Intel Xeon)."]}}